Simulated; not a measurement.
{"material": "amorphous Ge₀.₉Y₀.₁O₁.₉₅ on GaN", "family": "amorphous insulators on GaN and silicon carbide", "design": {"channel": "GaN", "host": "Ge", "guest": "Y", "share": 0.1, "nitrogen": 0}, "what": "one periodic stack of amorphous Ge₀.₉Y₀.₁O₁.₉₅ and GaN(0001), with two interfaces", "formula": "Ga120Y4Ge36H18N120O87", "method": "Quenched from the melt with the learned potential PET-MAD, and partly relaxed in r²SCAN with the channel's inner planes held. The barriers use this stack's line-up, HSE06 edges for the channel, and dielectric-dependent PBE0 edges for the vibrating glass. The channel is two mirrored halves, whose backs are capped with hydrogen and face each other across a gap.", "check_against_measurements": {"summary": "Barriers for holes were compared with 18 photoemission values from three groups, mostly of simple oxides on GaN. A change of insulator within one group's values was 0.63 eV off, against 1.03 eV for predicting no change, but among the metal oxides alone it was hardly better than predicting no change. Barriers for electrons failed the same check (1.6 eV off, no better than no change), and oxynitrides, the interface's own dipole and the other properties are unchecked.", "properties": {"barrier for holes": {"bar": "missed, with an error in a change of 0.63 eV, where 0.5 was allowed and predicting no change gives 1.03", "least_change_taken_as_resolved": "0.65 eV"}}, "failed": {"barrier for electrons": "an error in a change of 1.63 eV, against a bar of 0.50 and 1.60 for predicting no change"}}, "known_limit": "Against 12 measured cases on GaN and SiC, ten of this method's conduction edges were within about 0.8 eV, as often high as low. MgO's was about 3 eV too low, and that of an oxide of Al and Ti 1.5 eV too high. So a change in the barrier for electrons between insulators was no better than predicting none.", "caveats": ["By our own rule, a cell is partly crystallised if its cations' strongest Bragg peak is over half a perfect crystal's. Glassy ones have 0.15 to 0.4 of it, and some lie between.", "The hybrid's gaps of these glasses can miss those of real films by about 2 eV either way. Silica's is 9.9 eV against a measured 8.9 (Afanas'ev and Stesmans, 2000), and MgO's barriers on GaN are 2.3 eV for holes and 0.1 for electrons, against a measured 1.2 and 2.8 (Supardan and colleagues, 2019)."], "quench_ps": 13.8, "partly_crystallised": false, "strongest_bragg_peak_of_the_cations": 0.215, "barriers_ev": {"electrons": 0.297, "holes": 2.801}, "r2scan_gap_at_one_k_point_ev": 2.175, "largest_force_left_ev_angstrom": 0.054, "structure_from_learned_potential": {"lattice_angstrom": [[9.567, 5.524, 0.0], [-9.567, 5.524, 0.0], [0.0, 0.0, 47.886]], "sites_fractional": [["Ga", 0.0038, 0.5014, 0.5857], ["Ga", 0.1711, 0.8311, 0.5831], ["Ga", 0.012, 0.9997, 0.5881], ["Ga", 0.1736, 0.3364, 0.5868], ["Ga", 0.338, 0.6666, 0.5839], ["Ga", 0.338, 0.1706, 0.5846], ["Ga", 0.4998, 0.5041, 0.5843], ["Ga", 0.6687, 0.8334, 0.5867], ["Ga", 0.5052, 0.0022, 0.5843], ["Ga", 0.67, 0.3399, 0.5854], ["Ga", 0.8349, 0.6735, 0.5862], ["Ga", 0.8375, 0.1723, 0.5886], ["N", 0.1694, 0.6656, 0.5709], ["N", 0.3372, 0.0008, 0.5722], ["N", 0.1691, 0.166, 0.5722], ["N", 0.334, 0.5009, 0.5706], ["N", 0.5068, 0.8357, 0.572], ["N", 0.5032, 0.3386, 0.5716], ["N", 0.6707, 0.6716, 0.5716], ["N", 0.8409, 0.0031, 0.5758], ["N", 0.6732, 0.1728, 0.5727], ["N", 0.8384, 0.507, 0.5733], ["N", 0.0055, 0.8349, 0.5721], ["N", 0.002, 0.3324, 0.5735], ["Ga", 0.1667, 0.6659, 0.531], ["Ga", 0.3338, 0.0003, 0.5314], ["Ga", 0.1665, 0.1664, 0.532], ["Ga", 0.3328, 0.4995, 0.5311], ["Ga", 0.5012, 0.8332, 0.5315], ["Ga", 0.5004, 0.3343, 0.5314], ["Ga", 0.6673, 0.6677, 0.5315], ["Ga", 0.8351, 0.0008, 0.5333], ["Ga", 0.6684, 0.1681, 0.532], ["Ga", 0.8344, 0.5015, 0.5322], ["Ga", 0.0003, 0.8339, 0.5317], ["Ga", 0.0003, 0.3326, 0.5325], ["N", 0.0, 0.5, 0.5183], ["N", 0.1667, 0.8333, 0.5183], ["N", 0.0, 0.0, 0.5183], ["N", 0.1667, 0.3333, 0.5183], ["N", 0.3333, 0.6667, 0.5183], ["N", 0.3333, 0.1667, 0.5183], ["N", 0.5, 0.5, 0.5183], ["N", 0.6667, 0.8333, 0.5183], ["N", 0.5, 0.0, 0.5183], ["N", 0.6667, 0.3333, 0.5183], ["N", 0.8333, 0.6667, 0.5183], ["N", 0.8333, 0.1667, 0.5183], ["Ga", 0.0, 0.5, 0.4774], ["Ga", 0.1667, 0.8333, 0.4774], ["Ga", 0.0, 0.0, 0.4774], ["Ga", 0.1667, 0.3333, 0.4774], ["Ga", 0.3333, 0.6667, 0.4774], ["Ga", 0.3333, 0.1667, 0.4774], ["Ga", 0.5, 0.5, 0.4774], ["Ga", 0.6667, 0.8333, 0.4774], ["Ga", 0.5, 0.0, 0.4774], ["Ga", 0.6667, 0.3333, 0.4774], ["Ga", 0.8333, 0.6667, 0.4774], ["Ga", 0.8333, 0.1667, 0.4774], ["N", 0.1667, 0.6667, 0.4641], ["N", 0.3333, 1.0, 0.4641], ["N", 0.1667, 0.1667, 0.4641], ["N", 0.3333, 0.5, 0.4641], ["N", 0.5, 0.8333, 0.4641], ["N", 0.5, 0.3333, 0.4641], ["N", 0.6667, 0.6667, 0.4641], ["N", 0.8333, 1.0, 0.4641], ["N", 0.6667, 0.1667, 0.4641], ["N", 0.8333, 0.5, 0.4641], ["N", 0.0, 0.8333, 0.4641], ["N", 1.0, 0.3333, 0.4641], ["Ga", 0.1667, 0.6667, 0.4232], ["Ga", 0.3333, 1.0, 0.4232], ["Ga", 0.1667, 0.1667, 0.4232], ["Ga", 0.3333, 0.5, 0.4232], ["Ga", 0.5, 0.8333, 0.4232], ["Ga", 0.5, 0.3333, 0.4232], ["Ga", 0.6667, 0.6667, 0.4232], ["Ga", 0.8333, 1.0, 0.4232], ["Ga", 0.6667, 0.1667, 0.4232], ["Ga", 0.8333, 0.5, 0.4232], ["Ga", 0.0, 0.8333, 0.4232], ["Ga", 1.0, 0.3333, 0.4232], ["N", 0.0, 0.5, 0.4098], ["N", 0.1667, 0.8333, 0.4098], ["N", 0.0, 0.0, 0.4098], ["N", 0.1667, 0.3333, 0.4098], ["N", 0.3333, 0.6667, 0.4098], ["N", 0.3333, 0.1667, 0.4098], ["N", 0.5, 0.5, 0.4098], ["N", 0.6667, 0.8333, 0.4098], ["N", 0.5, 0.0, 0.4098], ["N", 0.6667, 0.3333, 0.4098], ["N", 0.8333, 0.6667, 0.4098], ["N", 0.8333, 0.1667, 0.4098], ["Ga", 0.0, 0.5, 0.369], ["Ga", 0.1667, 0.8333, 0.369], ["Ga", 0.0, 0.0, 0.369], ["Ga", 0.1667, 0.3333, 0.369], ["Ga", 0.3333, 0.6667, 0.369], ["Ga", 0.3333, 0.1667, 0.369], ["Ga", 0.5, 0.5, 0.369], ["Ga", 0.6667, 0.8333, 0.369], ["Ga", 0.5, 0.0, 0.369], ["Ga", 0.6667, 0.3333, 0.369], ["Ga", 0.8333, 0.6667, 0.369], ["Ga", 0.8333, 0.1667, 0.369], ["N", 0.1667, 0.6667, 0.3556], ["N", 0.3333, 1.0, 0.3556], ["N", 0.1667, 0.1667, 0.3556], ["N", 0.3333, 0.5, 0.3556], ["N", 0.5, 0.8333, 0.3556], ["N", 0.5, 0.3333, 0.3556], ["N", 0.6667, 0.6667, 0.3556], ["N", 0.8333, 1.0, 0.3556], ["N", 0.6667, 0.1667, 0.3556], ["N", 0.8333, 0.5, 0.3556], ["N", 0.0, 0.8333, 0.3556], ["N", 1.0, 0.3333, 0.3556], ["H", 0.3333, 1.0, 0.3343], ["H", 0.1667, 0.1667, 0.3343], ["H", 0.3333, 0.5, 0.3343], ["H", 0.5, 0.8333, 0.3343], ["H", 0.6667, 0.6667, 0.3343], ["H", 0.6667, 0.1667, 0.3343], ["H", 0.8333, 0.5, 0.3343], ["H", 0.0, 0.8333, 0.3343], ["H", 1.0, 0.3333, 0.3343], ["Ga", 0.9918, 0.489, 0.002], ["Ga", 0.1632, 0.8276, 0.0006], ["Ga", 0.9957, 0.9916, 0.998], ["Ga", 0.1604, 0.3258, 0.0007], ["Ga", 0.3288, 0.6617, 0.0014], ["Ga", 0.331, 0.1612, 0.9974], ["Ga", 0.4959, 0.4985, 0.9986], ["Ga", 0.6636, 0.8307, 0.0001], ["Ga", 0.4947, 0.9936, 0.0005], ["Ga", 0.6635, 0.3302, 0.0009], ["Ga", 0.8364, 0.6605, 0.9997], ["Ga", 0.8259, 0.1609, 0.9983], ["N", 0.1617, 0.6597, 0.0141], ["N", 0.3286, 0.996, 0.0134], ["N", 0.1635, 0.1588, 0.012], ["N", 0.3292, 0.4957, 0.0139], ["N", 0.4943, 0.8269, 0.014], ["N", 0.4949, 0.3312, 0.0122], ["N", 0.6671, 0.6634, 0.0118], ["N", 0.8321, 0.9982, 0.0126], ["N", 0.6615, 0.1615, 0.0137], ["N", 0.8291, 0.4944, 0.0147], ["N", 0.9989, 0.8299, 0.0139], ["N", 0.9934, 0.3234, 0.0139], ["Ga", 0.1663, 0.6663, 0.0544], ["Ga", 0.3328, 0.0, 0.0538], ["Ga", 0.1663, 0.1647, 0.0531], ["Ga", 0.333, 0.4994, 0.0542], ["Ga", 0.4992, 0.8327, 0.0544], ["Ga", 0.4987, 0.3328, 0.0533], ["Ga", 0.6669, 0.6661, 0.0533], ["Ga", 0.8341, 0.0006, 0.0533], ["Ga", 0.6667, 0.1661, 0.054], ["Ga", 0.8328, 0.4997, 0.0547], ["Ga", 0.0001, 0.8335, 0.054], ["Ga", 0.999, 0.3315, 0.0542], ["N", 0.0, 0.5, 0.0676], ["N", 0.1667, 0.8333, 0.0676], ["N", 0.0, 0.0, 0.0676], ["N", 0.1667, 0.3333, 0.0676], ["N", 0.3333, 0.6667, 0.0676], ["N", 0.3333, 0.1667, 0.0676], ["N", 0.5, 0.5, 0.0676], ["N", 0.6667, 0.8333, 0.0676], ["N", 0.5, 0.0, 0.0676], ["N", 0.6667, 0.3333, 0.0676], ["N", 0.8333, 0.6667, 0.0676], ["N", 0.8333, 0.1667, 0.0676], ["Ga", 0.0, 0.5, 0.1085], ["Ga", 0.1667, 0.8333, 0.1085], ["Ga", 0.0, 0.0, 0.1085], ["Ga", 0.1667, 0.3333, 0.1085], ["Ga", 0.3333, 0.6667, 0.1085], ["Ga", 0.3333, 0.1667, 0.1085], ["Ga", 0.5, 0.5, 0.1085], ["Ga", 0.6667, 0.8333, 0.1085], ["Ga", 0.5, 0.0, 0.1085], ["Ga", 0.6667, 0.3333, 0.1085], ["Ga", 0.8333, 0.6667, 0.1085], ["Ga", 0.8333, 0.1667, 0.1085], ["N", 0.1667, 0.6667, 0.1218], ["N", 0.3333, 1.0, 0.1218], ["N", 0.1667, 0.1667, 0.1218], ["N", 0.3333, 0.5, 0.1218], ["N", 0.5, 0.8333, 0.1218], ["N", 0.5, 0.3333, 0.1218], ["N", 0.6667, 0.6667, 0.1218], ["N", 0.8333, 1.0, 0.1218], ["N", 0.6667, 0.1667, 0.1218], ["N", 0.8333, 0.5, 0.1218], ["N", 0.0, 0.8333, 0.1218], ["N", 1.0, 0.3333, 0.1218], ["Ga", 0.1667, 0.6667, 0.1627], ["Ga", 0.3333, 1.0, 0.1627], ["Ga", 0.1667, 0.1667, 0.1627], ["Ga", 0.3333, 0.5, 0.1627], ["Ga", 0.5, 0.8333, 0.1627], ["Ga", 0.5, 0.3333, 0.1627], ["Ga", 0.6667, 0.6667, 0.1627], ["Ga", 0.8333, 1.0, 0.1627], ["Ga", 0.6667, 0.1667, 0.1627], ["Ga", 0.8333, 0.5, 0.1627], ["Ga", 0.0, 0.8333, 0.1627], ["Ga", 1.0, 0.3333, 0.1627], ["N", 0.0, 0.5, 0.1761], ["N", 0.1667, 0.8333, 0.1761], ["N", 0.0, 0.0, 0.1761], ["N", 0.1667, 0.3333, 0.1761], ["N", 0.3333, 0.6667, 0.1761], ["N", 0.3333, 0.1667, 0.1761], ["N", 0.5, 0.5, 0.1761], ["N", 0.6667, 0.8333, 0.1761], ["N", 0.5, 0.0, 0.1761], ["N", 0.6667, 0.3333, 0.1761], ["N", 0.8333, 0.6667, 0.1761], ["N", 0.8333, 0.1667, 0.1761], ["Ga", 0.0, 0.5, 0.2169], ["Ga", 0.1667, 0.8333, 0.2169], ["Ga", 0.0, 0.0, 0.2169], ["Ga", 0.1667, 0.3333, 0.2169], ["Ga", 0.3333, 0.6667, 0.2169], ["Ga", 0.3333, 0.1667, 0.2169], ["Ga", 0.5, 0.5, 0.2169], ["Ga", 0.6667, 0.8333, 0.2169], ["Ga", 0.5, 0.0, 0.2169], ["Ga", 0.6667, 0.3333, 0.2169], ["Ga", 0.8333, 0.6667, 0.2169], ["Ga", 0.8333, 0.1667, 0.2169], ["N", 0.1667, 0.6667, 0.2303], ["N", 0.3333, 1.0, 0.2303], ["N", 0.1667, 0.1667, 0.2303], ["N", 0.3333, 0.5, 0.2303], ["N", 0.5, 0.8333, 0.2303], ["N", 0.5, 0.3333, 0.2303], ["N", 0.6667, 0.6667, 0.2303], ["N", 0.8333, 1.0, 0.2303], ["N", 0.6667, 0.1667, 0.2303], ["N", 0.8333, 0.5, 0.2303], ["N", 0.0, 0.8333, 0.2303], ["N", 1.0, 0.3333, 0.2303], ["H", 0.3333, 1.0, 0.2516], ["H", 0.1667, 0.1667, 0.2516], ["H", 0.3333, 0.5, 0.2516], ["H", 0.5, 0.8333, 0.2516], ["H", 0.6667, 0.6667, 0.2516], ["H", 0.6667, 0.1667, 0.2516], ["H", 0.8333, 0.5, 0.2516], ["H", 0.0, 0.8333, 0.2516], ["H", 1.0, 0.3333, 0.2516], ["O", 0.0763, 0.0073, 0.6262], ["O", 0.0225, 0.5037, 0.6239], ["O", 0.1788, 0.0629, 0.8797], ["O", 0.4523, 0.8884, 0.6702], ["O", 0.5755, 0.1622, 0.9206], ["Ge", 0.3708, 0.716, 0.6874], ["O", 0.1985, 0.6704, 0.672], ["O", 0.2605, 0.4028, 0.8003], ["O", 0.178, 0.805, 0.9622], ["O", 0.2117, 0.3203, 0.8619], ["O", 0.5999, 0.6013, 0.7528], ["Ge", 0.9635, 0.4848, 0.8966], ["O", 0.2092, 0.3359, 0.6227], ["O", 0.0468, 0.4157, 0.8743], ["Ge", 0.2208, 0.3708, 0.7213], ["O", 0.9823, 0.5776, 0.7209], ["Ge", 0.1019, 0.8841, 0.6454], ["Ge", 0.574, 0.0027, 0.8409], ["Ge", 0.1331, 0.6394, 0.9511], ["O", 0.7382, 0.727, 0.9307], ["Ge", 0.7656, 0.7865, 0.6477], ["O", 0.8455, 0.2884, 0.7391], ["O", 0.0537, 0.1274, 0.8103], ["O", 0.6391, 0.868, 0.9645], ["O", 0.5418, 0.1729, 0.6665], ["O", 0.5062, 0.1219, 0.8304], ["O", 0.3967, 0.0391, 0.7148], ["O", 0.8102, 0.7291, 0.7177], ["Ge", 0.8178, 0.6424, 0.8571], ["Y", 0.2688, 0.1032, 0.7335], ["O", 0.4356, 0.0259, 0.7741], ["O", 0.3565, 0.5562, 0.6717], ["Y", 0.9647, 0.2046, 0.8406], ["Ge", 0.1648, 0.9097, 0.8942], ["O", 0.7567, 0.9554, 0.9067], ["O", 0.716, 0.0853, 0.7809], ["Ge", 0.6545, 0.8245, 0.9316], ["O", 0.9993, 0.4847, 0.9636], ["O", 0.8769, 0.9138, 0.6719], ["Ge", 0.4123, 0.0623, 0.9417], ["O", 0.5222, 0.5763, 0.6192], ["O", 0.8532, 0.7508, 0.6216], ["O", 0.3314, 0.6814, 0.6214], ["Ge", 0.3101, 0.4775, 0.949], ["Y", 0.6315, 0.2516, 0.8781], ["O", 0.1724, 0.3296, 0.9627], ["O", 0.2953, 0.73, 0.7204], ["O", 0.13, 0.5418, 0.7647], ["O", 0.7043, 0.4366, 0.7253], ["O", 0.7249, 0.7049, 0.8747], ["Ge", 0.3036, 0.2234, 0.8664], ["Ge", 0.1752, 0.6406, 0.6368], ["Ge", 0.7314, 0.2504, 0.9435], ["Ge", 0.5065, 0.6765, 0.7382], ["O", 0.5213, 0.8057, 0.7613], ["Ge", 0.4048, 0.0162, 0.68], ["O", 0.4629, 0.9451, 0.8714], ["O", 0.3253, 0.6326, 0.8658], ["O", 0.3416, 0.1499, 0.9588], ["Ge", 0.1014, 0.7859, 0.8335], ["O", 0.6521, 0.6456, 0.668], ["O", 0.9988, 0.7653, 0.6712], ["Ge", 0.7478, 0.5972, 0.7419], ["O", 0.4874, 0.9927, 0.9627], ["O", 0.7355, 0.1509, 0.8506], ["O", 0.1075, 0.6151, 0.914], ["Ge", 0.946, 0.8456, 0.6973], ["O", 0.5068, 0.8852, 0.8133], ["O", 0.4881, 0.7479, 0.914], ["O", 0.9696, 0.3106, 0.7951], ["O", 0.2142, 0.9129, 0.8106], ["Ge", 0.2255, 0.227, 0.8033], ["Ge", 0.4616, 0.7879, 0.8804], ["Ge", 0.9125, 0.8015, 0.9426], ["O", 0.6675, 0.3722, 0.6229], ["O", 0.7579, 0.3672, 0.7909], ["Ge", 0.228, 0.4678, 0.8809], ["O", 0.3102, 0.1628, 0.7805], ["Y", 0.1992, 0.2104, 0.655], ["O", 0.5323, 0.7498, 0.7052], ["O", 0.8906, 0.6634, 0.9632], ["O", 0.3254, 0.2035, 0.83], ["Ge", 0.8406, 0.4068, 0.7147], ["O", 0.9066, 0.0129, 0.8576], ["O", 0.5178, 0.0069, 0.6221], ["O", 0.6772, 0.8664, 0.6286], ["O", 0.1299, 0.272, 0.752], ["O", 0.2709, 0.2654, 0.7049], ["O", 0.8567, 0.6393, 0.7717], ["O", 0.8416, 0.3496, 0.6808], ["O", 0.7213, 0.0593, 0.6754], ["Ge", 0.5171, 0.2737, 0.6416], ["O", 0.3638, 0.1753, 0.6223], ["Ge", 0.8728, 0.2197, 0.6659], ["O", 0.0006, 0.8166, 0.91], ["Ge", 0.8477, 0.5436, 0.8013], ["O", 0.0268, 0.2279, 0.6712], ["O", 0.9525, 0.7956, 0.8424], ["Ge", 0.1342, 0.3949, 0.7766], ["O", 0.0739, 0.9658, 0.7181], ["O", 0.3094, 0.9517, 0.9145], ["O", 0.448, 0.3653, 0.6609], ["O", 0.1158, 0.4353, 0.7087], ["O", 0.6111, 0.8478, 0.8573], ["Ge", 0.6395, 0.0002, 0.6432], ["Ge", 0.7706, 0.8846, 0.8748], ["O", 0.2486, 0.0065, 0.6658], ["Ge", 0.3718, 0.0713, 0.805], ["O", 0.4677, 0.2985, 0.8801], ["Ge", 0.1394, 0.5819, 0.7283], ["O", 0.8081, 0.1638, 0.6284], ["O", 0.1699, 0.799, 0.8672], ["O", 0.0178, 0.6177, 0.8168], ["O", 0.8241, 0.3324, 0.9107], ["O", 0.9785, 0.9597, 0.96], ["O", 0.6765, 0.3441, 0.9629], ["O", 0.3437, 0.5191, 0.7404], ["O", 0.8142, 0.1747, 0.9599], ["O", 0.2893, 0.6273, 0.9602], ["Ge", 0.5405, 0.9482, 0.779], ["O", 0.475, 0.525, 0.9609], ["Ge", 0.8159, 0.2634, 0.7748], ["Ge", 0.4847, 0.5379, 0.6541], ["O", 0.1568, 0.795, 0.6227], ["O", 0.7324, 0.5337, 0.8283], ["O", 0.8459, 0.5164, 0.8762], ["O", 0.2878, 0.4522, 0.9127]]}, "structure_after_r2scan": {"lattice_angstrom": [[9.567, 5.524, 0.0], [-9.567, 5.524, 0.0], [0.0, 0.0, 47.886]], "sites_fractional": [["Ga", 0.0033, 0.5024, 0.586], ["Ga", 0.1707, 0.8322, 0.5831], ["Ga", 0.0113, 0.0012, 0.5878], ["Ga", 0.1734, 0.3377, 0.5867], ["Ga", 0.3378, 0.6677, 0.5842], ["Ga", 0.3379, 0.1718, 0.5846], ["Ga", 0.4998, 0.5056, 0.5843], ["Ga", 0.6685, 0.835, 0.5865], ["Ga", 0.5046, 0.0036, 0.5844], ["Ga", 0.6696, 0.3414, 0.5856], ["Ga", 0.8344, 0.6749, 0.5863], ["Ga", 0.8373, 0.174, 0.5883], ["N", 0.1692, 0.6667, 0.5711], ["N", 0.3368, 0.002, 0.5723], ["N", 0.1693, 0.1675, 0.5724], ["N", 0.3339, 0.5022, 0.5708], ["N", 0.5063, 0.837, 0.5722], ["N", 0.503, 0.3399, 0.5717], ["N", 0.6704, 0.673, 0.5717], ["N", 0.8405, 0.0046, 0.5758], ["N", 0.6729, 0.1743, 0.5728], ["N", 0.8381, 0.5083, 0.5735], ["N", 0.0052, 0.8362, 0.5722], ["N", 0.002, 0.3342, 0.5735], ["Ga", 0.1667, 0.666, 0.5311], ["Ga", 0.3339, 0.0005, 0.5314], ["Ga", 0.1666, 0.1668, 0.532], ["Ga", 0.3329, 0.4997, 0.5311], ["Ga", 0.501, 0.8333, 0.5315], ["Ga", 0.5004, 0.3345, 0.5314], ["Ga", 0.6673, 0.6677, 0.5314], ["Ga", 0.8349, 0.0011, 0.5331], ["Ga", 0.6684, 0.1683, 0.532], ["Ga", 0.8343, 0.5017, 0.5322], ["Ga", 0.0002, 0.834, 0.5316], ["Ga", 0.0004, 0.333, 0.5324], ["N", 0.0, 0.5, 0.5183], ["N", 0.1667, 0.8333, 0.5183], ["N", 0.0, 0.0, 0.5183], ["N", 0.1667, 0.3333, 0.5183], ["N", 0.3333, 0.6667, 0.5183], ["N", 0.3333, 0.1667, 0.5183], ["N", 0.5, 0.5, 0.5183], ["N", 0.6667, 0.8333, 0.5183], ["N", 0.5, 0.0, 0.5183], ["N", 0.6667, 0.3333, 0.5183], ["N", 0.8333, 0.6667, 0.5183], ["N", 0.8333, 0.1667, 0.5183], ["Ga", 0.0, 0.5, 0.4774], ["Ga", 0.1667, 0.8333, 0.4774], ["Ga", 0.0, 0.0, 0.4774], ["Ga", 0.1667, 0.3333, 0.4774], ["Ga", 0.3333, 0.6667, 0.4774], ["Ga", 0.3333, 0.1667, 0.4774], ["Ga", 0.5, 0.5, 0.4774], ["Ga", 0.6667, 0.8333, 0.4774], ["Ga", 0.5, 0.0, 0.4774], ["Ga", 0.6667, 0.3333, 0.4774], ["Ga", 0.8333, 0.6667, 0.4774], ["Ga", 0.8333, 0.1667, 0.4774], ["N", 0.1667, 0.6667, 0.4641], ["N", 0.3333, 1.0, 0.4641], ["N", 0.1667, 0.1667, 0.4641], ["N", 0.3333, 0.5, 0.4641], ["N", 0.5, 0.8333, 0.4641], ["N", 0.5, 0.3333, 0.4641], ["N", 0.6667, 0.6667, 0.4641], ["N", 0.8333, 1.0, 0.4641], ["N", 0.6667, 0.1667, 0.4641], ["N", 0.8333, 0.5, 0.4641], ["N", 0.0, 0.8333, 0.4641], ["N", 1.0, 0.3333, 0.4641], ["Ga", 0.1667, 0.6667, 0.4232], ["Ga", 0.3333, 1.0, 0.4232], ["Ga", 0.1667, 0.1667, 0.4232], ["Ga", 0.3333, 0.5, 0.4232], ["Ga", 0.5, 0.8333, 0.4232], ["Ga", 0.5, 0.3333, 0.4232], ["Ga", 0.6667, 0.6667, 0.4232], ["Ga", 0.8333, 1.0, 0.4232], ["Ga", 0.6667, 0.1667, 0.4232], ["Ga", 0.8333, 0.5, 0.4232], ["Ga", 0.0, 0.8333, 0.4232], ["Ga", 1.0, 0.3333, 0.4232], ["N", 0.0, 0.5, 0.4098], ["N", 0.1667, 0.8333, 0.4098], ["N", 0.0, 0.0, 0.4098], ["N", 0.1667, 0.3333, 0.4098], ["N", 0.3333, 0.6667, 0.4098], ["N", 0.3333, 0.1667, 0.4098], ["N", 0.5, 0.5, 0.4098], ["N", 0.6667, 0.8333, 0.4098], ["N", 0.5, 0.0, 0.4098], ["N", 0.6667, 0.3333, 0.4098], ["N", 0.8333, 0.6667, 0.4098], ["N", 0.8333, 0.1667, 0.4098], ["Ga", 0.0, 0.5, 0.369], ["Ga", 0.1667, 0.8333, 0.369], ["Ga", 0.0, 0.0, 0.369], ["Ga", 0.1667, 0.3333, 0.369], ["Ga", 0.3333, 0.6667, 0.369], ["Ga", 0.3333, 0.1667, 0.369], ["Ga", 0.5, 0.5, 0.369], ["Ga", 0.6667, 0.8333, 0.369], ["Ga", 0.5, 0.0, 0.369], ["Ga", 0.6667, 0.3333, 0.369], ["Ga", 0.8333, 0.6667, 0.369], ["Ga", 0.8333, 0.1667, 0.369], ["N", 0.1667, 0.6667, 0.3556], ["N", 0.3333, 1.0, 0.3556], ["N", 0.1667, 0.1667, 0.3556], ["N", 0.3333, 0.5, 0.3556], ["N", 0.5, 0.8333, 0.3556], ["N", 0.5, 0.3333, 0.3556], ["N", 0.6667, 0.6667, 0.3556], ["N", 0.8333, 1.0, 0.3556], ["N", 0.6667, 0.1667, 0.3556], ["N", 0.8333, 0.5, 0.3556], ["N", 0.0, 0.8333, 0.3556], ["N", 1.0, 0.3333, 0.3556], ["H", 0.3333, 1.0, 0.3343], ["H", 0.1667, 0.1667, 0.3343], ["H", 0.3333, 0.5, 0.3343], ["H", 0.5, 0.8333, 0.3343], ["H", 0.6667, 0.6667, 0.3343], ["H", 0.6667, 0.1667, 0.3343], ["H", 0.8333, 0.5, 0.3343], ["H", 0.0, 0.8333, 0.3343], ["H", 1.0, 0.3333, 0.3343], ["Ga", 0.9923, 0.49, 0.0022], ["Ga", 0.1642, 0.8293, 0.0011], ["Ga", 0.9955, 0.9926, 0.9986], ["Ga", 0.1605, 0.326, 0.0011], ["Ga", 0.3288, 0.6622, 0.0019], ["Ga", 0.3312, 0.1621, 0.9979], ["Ga", 0.4964, 0.4994, 0.9988], ["Ga", 0.6635, 0.8317, 0.0007], ["Ga", 0.4953, 0.9948, 0.0007], ["Ga", 0.6635, 0.3312, 0.0013], ["Ga", 0.8373, 0.6617, 1.0], ["Ga", 0.8261, 0.1623, 0.9984], ["N", 0.162, 0.6606, 0.0142], ["N", 0.3297, 0.9973, 0.0136], ["N", 0.1637, 0.1593, 0.0122], ["N", 0.3296, 0.4964, 0.014], ["N", 0.494, 0.828, 0.0142], ["N", 0.495, 0.3321, 0.0123], ["N", 0.6676, 0.6643, 0.0118], ["N", 0.8321, 0.9995, 0.0126], ["N", 0.6621, 0.1625, 0.0137], ["N", 0.8298, 0.4955, 0.0148], ["N", 0.9995, 0.8311, 0.0141], ["N", 0.9936, 0.3242, 0.0138], ["Ga", 0.1662, 0.6663, 0.0547], ["Ga", 0.333, 0.0002, 0.054], ["Ga", 0.1664, 0.1648, 0.0534], ["Ga", 0.3331, 0.4996, 0.0544], ["Ga", 0.4991, 0.833, 0.0546], ["Ga", 0.4987, 0.333, 0.0535], ["Ga", 0.667, 0.6661, 0.0535], ["Ga", 0.8341, 0.001, 0.0536], ["Ga", 0.6667, 0.1662, 0.0541], ["Ga", 0.8329, 0.4999, 0.0548], ["Ga", 0.0001, 0.8336, 0.0542], ["Ga", 0.9988, 0.3315, 0.0543], ["N", 0.0, 0.5, 0.0676], ["N", 0.1667, 0.8333, 0.0676], ["N", 0.0, 0.0, 0.0676], ["N", 0.1667, 0.3333, 0.0676], ["N", 0.3333, 0.6667, 0.0676], ["N", 0.3333, 0.1667, 0.0676], ["N", 0.5, 0.5, 0.0676], ["N", 0.6667, 0.8333, 0.0676], ["N", 0.5, 0.0, 0.0676], ["N", 0.6667, 0.3333, 0.0676], ["N", 0.8333, 0.6667, 0.0676], ["N", 0.8333, 0.1667, 0.0676], ["Ga", 0.0, 0.5, 0.1085], ["Ga", 0.1667, 0.8333, 0.1085], ["Ga", 0.0, 0.0, 0.1085], ["Ga", 0.1667, 0.3333, 0.1085], ["Ga", 0.3333, 0.6667, 0.1085], ["Ga", 0.3333, 0.1667, 0.1085], ["Ga", 0.5, 0.5, 0.1085], ["Ga", 0.6667, 0.8333, 0.1085], ["Ga", 0.5, 0.0, 0.1085], ["Ga", 0.6667, 0.3333, 0.1085], ["Ga", 0.8333, 0.6667, 0.1085], ["Ga", 0.8333, 0.1667, 0.1085], ["N", 0.1667, 0.6667, 0.1218], ["N", 0.3333, 1.0, 0.1218], ["N", 0.1667, 0.1667, 0.1218], ["N", 0.3333, 0.5, 0.1218], ["N", 0.5, 0.8333, 0.1218], ["N", 0.5, 0.3333, 0.1218], ["N", 0.6667, 0.6667, 0.1218], ["N", 0.8333, 1.0, 0.1218], ["N", 0.6667, 0.1667, 0.1218], ["N", 0.8333, 0.5, 0.1218], ["N", 0.0, 0.8333, 0.1218], ["N", 1.0, 0.3333, 0.1218], ["Ga", 0.1667, 0.6667, 0.1627], ["Ga", 0.3333, 1.0, 0.1627], ["Ga", 0.1667, 0.1667, 0.1627], ["Ga", 0.3333, 0.5, 0.1627], ["Ga", 0.5, 0.8333, 0.1627], ["Ga", 0.5, 0.3333, 0.1627], ["Ga", 0.6667, 0.6667, 0.1627], ["Ga", 0.8333, 1.0, 0.1627], ["Ga", 0.6667, 0.1667, 0.1627], ["Ga", 0.8333, 0.5, 0.1627], ["Ga", 0.0, 0.8333, 0.1627], ["Ga", 1.0, 0.3333, 0.1627], ["N", 0.0, 0.5, 0.1761], ["N", 0.1667, 0.8333, 0.1761], ["N", 0.0, 0.0, 0.1761], ["N", 0.1667, 0.3333, 0.1761], ["N", 0.3333, 0.6667, 0.1761], ["N", 0.3333, 0.1667, 0.1761], ["N", 0.5, 0.5, 0.1761], ["N", 0.6667, 0.8333, 0.1761], ["N", 0.5, 0.0, 0.1761], ["N", 0.6667, 0.3333, 0.1761], ["N", 0.8333, 0.6667, 0.1761], ["N", 0.8333, 0.1667, 0.1761], ["Ga", 0.0, 0.5, 0.2169], ["Ga", 0.1667, 0.8333, 0.2169], ["Ga", 0.0, 0.0, 0.2169], ["Ga", 0.1667, 0.3333, 0.2169], ["Ga", 0.3333, 0.6667, 0.2169], ["Ga", 0.3333, 0.1667, 0.2169], ["Ga", 0.5, 0.5, 0.2169], ["Ga", 0.6667, 0.8333, 0.2169], ["Ga", 0.5, 0.0, 0.2169], ["Ga", 0.6667, 0.3333, 0.2169], ["Ga", 0.8333, 0.6667, 0.2169], ["Ga", 0.8333, 0.1667, 0.2169], ["N", 0.1667, 0.6667, 0.2303], ["N", 0.3333, 1.0, 0.2303], ["N", 0.1667, 0.1667, 0.2303], ["N", 0.3333, 0.5, 0.2303], ["N", 0.5, 0.8333, 0.2303], ["N", 0.5, 0.3333, 0.2303], ["N", 0.6667, 0.6667, 0.2303], ["N", 0.8333, 1.0, 0.2303], ["N", 0.6667, 0.1667, 0.2303], ["N", 0.8333, 0.5, 0.2303], ["N", 0.0, 0.8333, 0.2303], ["N", 1.0, 0.3333, 0.2303], ["H", 0.3333, 1.0, 0.2516], ["H", 0.1667, 0.1667, 0.2516], ["H", 0.3333, 0.5, 0.2516], ["H", 0.5, 0.8333, 0.2516], ["H", 0.6667, 0.6667, 0.2516], ["H", 0.6667, 0.1667, 0.2516], ["H", 0.8333, 0.5, 0.2516], ["H", 0.0, 0.8333, 0.2516], ["H", 1.0, 0.3333, 0.2516], ["O", 0.0747, 0.011, 0.6263], ["O", 0.0205, 0.5072, 0.6243], ["O", 0.1795, 0.0632, 0.8791], ["O", 0.4503, 0.8943, 0.6711], ["O", 0.5735, 0.1661, 0.9205], ["Ge", 0.3698, 0.7222, 0.6879], ["O", 0.1976, 0.6749, 0.6723], ["O", 0.2572, 0.4062, 0.8006], ["O", 0.1812, 0.8089, 0.9627], ["O", 0.2078, 0.3213, 0.8626], ["O", 0.6032, 0.6121, 0.7536], ["Ge", 0.9628, 0.4911, 0.8971], ["O", 0.2025, 0.3402, 0.6232], ["O", 0.0446, 0.4191, 0.8751], ["Ge", 0.218, 0.3754, 0.7211], ["O", 0.979, 0.5821, 0.7216], ["Ge", 0.1023, 0.8892, 0.6454], ["Ge", 0.5701, 0.0068, 0.8424], ["Ge", 0.1334, 0.6428, 0.9516], ["O", 0.7363, 0.7265, 0.9317], ["Ge", 0.764, 0.7912, 0.6477], ["O", 0.8438, 0.2942, 0.7395], ["O", 0.0518, 0.1313, 0.8115], ["O", 0.6342, 0.8662, 0.9652], ["O", 0.5388, 0.1785, 0.6671], ["O", 0.5004, 0.1238, 0.8322], ["O", 0.3922, 0.0444, 0.7155], ["O", 0.8096, 0.7325, 0.7175], ["Ge", 0.8162, 0.6481, 0.8571], ["Y", 0.2649, 0.1096, 0.7339], ["O", 0.4366, 0.0314, 0.7757], ["O", 0.357, 0.5619, 0.6726], ["Y", 0.9608, 0.2076, 0.8416], ["Ge", 0.1633, 0.911, 0.8945], ["O", 0.756, 0.9569, 0.9081], ["O", 0.7152, 0.0881, 0.7807], ["Ge", 0.6522, 0.8235, 0.9324], ["O", 0.9991, 0.4874, 0.9637], ["O", 0.8744, 0.9183, 0.672], ["Ge", 0.4108, 0.0643, 0.9418], ["O", 0.5181, 0.5773, 0.6192], ["O", 0.8503, 0.7542, 0.6217], ["O", 0.3299, 0.684, 0.6218], ["Ge", 0.3081, 0.4777, 0.9494], ["Y", 0.6328, 0.264, 0.8786], ["O", 0.1708, 0.3298, 0.9631], ["O", 0.2929, 0.7348, 0.7209], ["O", 0.1297, 0.547, 0.7651], ["O", 0.7015, 0.4403, 0.7261], ["O", 0.7261, 0.7097, 0.8759], ["Ge", 0.3018, 0.2266, 0.8669], ["Ge", 0.1738, 0.6442, 0.6371], ["Ge", 0.7287, 0.2519, 0.9437], ["Ge", 0.5051, 0.6814, 0.7387], ["O", 0.5128, 0.804, 0.7629], ["Ge", 0.4027, 0.0216, 0.6806], ["O", 0.4548, 0.94, 0.8719], ["O", 0.3259, 0.632, 0.866], ["O", 0.3389, 0.1502, 0.9591], ["Ge", 0.0978, 0.7897, 0.8337], ["O", 0.6496, 0.6511, 0.668], ["O", 0.9986, 0.7711, 0.6714], ["Ge", 0.7476, 0.603, 0.7421], ["O", 0.4899, 0.9985, 0.9627], ["O", 0.7316, 0.1551, 0.852], ["O", 0.1077, 0.6206, 0.9144], ["Ge", 0.9449, 0.8507, 0.6972], ["O", 0.5107, 0.8915, 0.8144], ["O", 0.4872, 0.7468, 0.9143], ["O", 0.9674, 0.3142, 0.7952], ["O", 0.2134, 0.9176, 0.8115], ["Ge", 0.2228, 0.231, 0.8038], ["Ge", 0.4608, 0.7874, 0.8808], ["Ge", 0.9119, 0.8041, 0.943], ["O", 0.6651, 0.374, 0.6232], ["O", 0.7558, 0.3688, 0.7921], ["Ge", 0.2253, 0.4691, 0.8815], ["O", 0.3054, 0.1643, 0.7811], ["Y", 0.1958, 0.2147, 0.6549], ["O", 0.5313, 0.7583, 0.7061], ["O", 0.8935, 0.6668, 0.9635], ["O", 0.3258, 0.2108, 0.8303], ["Ge", 0.838, 0.4115, 0.715], ["O", 0.9073, 0.0196, 0.8592], ["O", 0.5171, 0.0122, 0.6223], ["O", 0.6748, 0.8703, 0.6288], ["O", 0.1277, 0.2775, 0.752], ["O", 0.2652, 0.2679, 0.7047], ["O", 0.8546, 0.6415, 0.772], ["O", 0.8391, 0.3537, 0.6813], ["O", 0.7184, 0.0648, 0.6756], ["Ge", 0.5143, 0.2777, 0.6418], ["O", 0.3608, 0.1812, 0.6225], ["Ge", 0.8712, 0.2246, 0.6662], ["O", 0.9992, 0.8217, 0.9103], ["Ge", 0.8445, 0.5465, 0.8017], ["O", 0.0236, 0.2308, 0.6724], ["O", 0.949, 0.8007, 0.8418], ["Ge", 0.1316, 0.3989, 0.7768], ["O", 0.0706, 0.9692, 0.7186], ["O", 0.3077, 0.9526, 0.9147], ["O", 0.446, 0.3698, 0.6613], ["O", 0.1129, 0.4409, 0.7094], ["O", 0.6124, 0.8526, 0.8584], ["Ge", 0.6402, 0.0064, 0.643], ["Ge", 0.7711, 0.8894, 0.8761], ["O", 0.2472, 0.0117, 0.6661], ["Ge", 0.3698, 0.077, 0.806], ["O", 0.4653, 0.3043, 0.8807], ["Ge", 0.1368, 0.5876, 0.7287], ["O", 0.8084, 0.1681, 0.6286], ["O", 0.162, 0.7968, 0.8676], ["O", 0.0149, 0.6217, 0.817], ["O", 0.8211, 0.3408, 0.9112], ["O", 0.9758, 0.9616, 0.9605], ["O", 0.6757, 0.3463, 0.9633], ["O", 0.3452, 0.5208, 0.7403], ["O", 0.8128, 0.1765, 0.9597], ["O", 0.2881, 0.6276, 0.9605], ["Ge", 0.5393, 0.9511, 0.7799], ["O", 0.4731, 0.5237, 0.961], ["Ge", 0.8133, 0.2666, 0.7751], ["Ge", 0.4823, 0.542, 0.6542], ["O", 0.1559, 0.7985, 0.6229], ["O", 0.7293, 0.5374, 0.8286], ["O", 0.8467, 0.5225, 0.876], ["O", 0.2843, 0.4511, 0.9131]]}, "definitions": "The barrier for holes is the channel's valence edge less the insulator's, and that for electrons is the insulator's conduction edge less the channel's. By our own rule, the glass's valence edge passes over one filled level for every 20 anions, which in oxides usually puts it 0.2 to 0.7 eV under the highest, and with nitrogen can put it further. Its conduction edge passes over up to as many empty levels that are spread over fewer than ten atoms.", "run_times": ["r²SCAN and HSE06 on the channel's crystal (4 atoms): 11 s on 16 vCPUs (Intel Xeon).", "melt, quench and vibrations of the glass with PET-MAD, 6 runs (112 atoms): 849 to 1,936 s each on 4 vCPUs (AMD EPYC, Intel Xeon).", "r²SCAN relaxation of the glass in the DFT code, 6 runs (112 atoms): 132 to 622 s each on 16 vCPUs (AMD EPYC, Intel Xeon).", "levels of the glass in the DFT code, once with HSE06 and twice with dielectric-dependent PBE0, 6 runs (112 atoms): 370 to 989 s each on 16 vCPUs (AMD EPYC, Intel Xeon).", "melt and quench of the insulator on the channel with PET-MAD, 10 runs (295 atoms): 772 to 1,711 s each on 16 vCPUs (AMD EPYC, Intel Xeon).", "r²SCAN relaxation of the stack in the DFT code, 10 runs (385 atoms): 399 to 1,379 s each on 16 vCPUs (AMD EPYC, Intel Xeon)."]}